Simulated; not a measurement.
{"formula": "MgZrRh", "space_group": "Pnma", "property": "relaxed structure and formation energy", "method": {"name": "r²SCAN", "program": "dft", "known_error": "On alloys and other crystals with few anions or none in our tests, it missed measured formation enthalpies by 0.05 eV per atom and volumes by 1.5% on average. Its competing phases and elements may have used any of our builds. Put on one zero, their energies agreed within 0.13 meV per atom in nine of ten, but about one magnetic run in fifty ended in another state."}, "notes": ["A learned potential took the relaxation's first steps, and DFT finished it. No distortion of lower symmetry was looked for, except any that an order of spins or orbitals brings, so the crystal may be unstable against one.", "The hull is built from a list of measured and predicted phases of these elements, in the same method. Most of those were relaxed by a learned potential and then loosely by DFT, which in a few left the potential's cell as it was.", "In our tests the cohesive energies of 22 transition metals missed by 0.4 eV per atom on average, and a compound carries its elements' errors in proportion.", "The states at the Fermi level are averaged over about 0.1 eV.", "The formation energy is relative to hcp Mg, ω-Zr (lower in r²SCAN than its usual form) and fcc Rh."], "caution": "Some of these results are doubtful; see the notes after them.", "structure": {"cell": {"a": 5.609, "b": 4.735, "c": 8.202}, "sites": [["Mg", "4c", 0.013, 0.25, 0.2248], ["Zr", "4c", 0.1817, 0.25, 0.5887], ["Rh", "4c", 0.2074, 0.25, 0.9287]], "relaxed_in": "r²SCAN", "before_relaxation": {"source": "a guess, made by putting other elements into another crystal's structure, and relaxing or resizing it with learned potentials", "space_group": "Pnma", "cell": {"a": 5.589, "b": 4.721, "c": 8.183}, "sites": [["Mg", "4c", 0.0106, 0.25, 0.2274], ["Zr", "4c", 0.188, 0.25, 0.5895], ["Rh", "4c", 0.2057, 0.25, 0.9299]]}}, "values": {"formation_energy_eV_per_atom": -0.582, "energy_above_hull_meV_per_atom": 0, "cohesive_energy_eV_per_atom": 4.86, "band_gap_eV": 0.0, "states_at_fermi_level_per_eV_per_atom": 0.59, "unenhanced_sommerfeld_coefficient_mJ_per_K2_per_mol_of_atoms": 1.4, "density_g_per_cm3": 6.66, "volume_Å3_per_atom": 18.15, "magnetic_order": "none", "dimensions_of_bonding": 3, "is_polar": false, "nearest_neighbours_Å": {"Mg–Rh": 2.66, "Zr–Rh": 2.66}, "neighbours": {"Mg": "6 Rh at 2.66 to 3.32 Å, 2 Mg at 2.83 Å and 6 Zr (2 at 3.02, 3 at 3.13 and 1 at 3.17 Å)", "Zr": "5 Rh at 2.66 to 2.95 Å, 6 Mg (2 at 3.02, 3 at 3.13 and 1 at 3.17 Å) and 2 Zr at 3.45 Å", "Rh": "6 Mg at 2.66 to 3.32 Å and 5 Zr at 2.66 to 2.95 Å"}, "shortest_distances_of_other_pairs_Å": {"Rh–Rh": 3.52}, "lowest_mixture_of_other_formulas": [{"formula": "ZrRh", "space_group": "Pnma", "share_of_atoms": 0.667, "formation_energy_eV_per_atom": -0.871, "structure_is_from": "the Materials Project"}, {"formula": "Mg", "share_of_atoms": 0.333}], "energy_above_that_mixture_meV_per_atom": -2}, "notes_on_the_results": {"notes": ["Learned potentials relaxed some other structures of this formula and put them higher, and DFT didn't calculate them, so one may still be lower. The nearest is in space group P4/nmm, and is estimated to lie about 35 meV per atom higher.", "The relaxed crystal is itself among the listed phases, one built by analogy with a form of MgRhGe.", "No lower state came from starting with parallel or opposed spins."]}, "run_times": {"relaxation_and_ground_state": ["The learned potential PET-MAD, first guess at the structure, which DFT may not use (12 atoms): 12 s on 4 vCPUs (AMD EPYC).", "r²SCAN single point, 9 runs (12 atoms): from 12 s (180 k-points, light settings) to 40 s (150 k-points, spin-polarised, light settings) on 4 vCPUs (Intel Xeon), summing to 3.4 min.", "r²SCAN single point, 4 runs: from 16 s (12 atoms, 420 k-points) to 34 s (24 atoms, 90 k-points, spin-polarised, light settings) on 16 vCPUs, summing to 82 s.", "r²SCAN relaxation (12 atoms, 180 k-points, 7 steps): 8 s on 16 vCPUs (AMD EPYC).", "r²SCAN single point with band energies (12 atoms, 224 k-points, bands at 205 k-points): 12 s on 16 vCPUs (Intel Xeon).", "Together these used 41 vCPU-minutes."]}}